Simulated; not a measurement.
{"formula": "Nb3Co3N", "space_group": "Fd-3m", "property": "relaxed structure and formation energy", "method": {"name": "r²SCAN", "program": "dft", "known_error": "On magnetic metals in our tests, it missed measured formation enthalpies by 0.08 eV per atom and volumes by 2% on average. Its competing phases and elements may have used any of our builds. Put on one zero, their energies agreed within 0.13 meV per atom in nine of ten, but about one magnetic run in fifty ended in another state."}, "notes": ["A learned potential took the relaxation's first steps, and DFT finished it. No distortion of lower symmetry was looked for, except any that an order of spins or orbitals brings, so the crystal may be unstable against one.", "The hull is built from a list of measured and predicted phases of these elements, in the same method. Most of those were relaxed by a learned potential and then loosely by DFT, which in a few left the potential's cell as it was.", "In our tests the cohesive energies of 22 transition metals missed by 0.4 eV per atom on average, and a compound carries its elements' errors in proportion.", "The states at the Fermi level are averaged over about 0.1 eV.", "A label such as Co1 counts that element's sites, in the structure's order.", "The formation energy is relative to bcc Nb, ferromagnetic fcc Co (lower in r²SCAN than its usual form) and N₂ molecules.", "Our list of phases has no other structure of this formula, so none was compared.", "r²SCAN can give a metal moments that are too large, or that the real one lacks, and can choose the wrong order.", "r²SCAN puts the magnetic metals Cr, Fe and Co too low in energy beside many of their compounds, so this crystal's energy above the hull may be too high."], "structure": {"origin_choice": 2, "cell": {"a": 11.293}, "sites": [["Nb", "48f", 0.4303, 0.125, 0.125], ["Co", "16c", 0, 0, 0], ["Co", "32e", 0.2024, 0.2024, 0.2024], ["N", "16d", 0.5, 0.5, 0.5]], "relaxed_in": "r²SCAN", "before_relaxation": {"source": "a calculated one from the Alexandria database", "space_group": "Fd-3m", "origin_choice": 2, "cell": {"a": 11.294}, "sites": [["Nb", "48f", 0.424, 0.125, 0.125], ["Co", "16c", 0, 0, 0], ["Co", "32e", 0.2028, 0.2028, 0.2028], ["N", "16d", 0.5, 0.5, 0.5]]}}, "values": {"formation_energy_eV_per_atom": -0.469, "energy_above_hull_meV_per_atom": 19, "cohesive_energy_eV_per_atom": 5.94, "band_gap_eV": 0.0, "states_at_fermi_level_per_eV_per_atom": 0.86, "unenhanced_sommerfeld_coefficient_mJ_per_K2_per_mol_of_atoms": 2.03, "density_g_per_cm3": 8.66, "volume_Å3_per_atom": 12.86, "magnetic_order": "ferromagnetic", "kind_of_order_is_decided_in_this_method": true, "net_moment_μB_per_formula_unit": 4.82, "dimensions_of_bonding": 3, "is_polar": false, "nearest_neighbours_Å": {"Nb–N": 2.15, "Co–Co": 2.41}, "neighbours": {"Nb": "2 N at 2.15 Å (137° apart), 6 Co (2 at 2.77 and 4 at 2.85 Å) and 8 Nb (4 at 2.96 and 4 at 3.11 Å)", "Co1": "6 Co at 2.41 Å and 6 Nb at 2.85 Å [icosahedron]", "Co2": "6 Co (3 at 2.41 and 3 at 2.47 Å) and 6 Nb (3 at 2.77 and 3 at 2.85 Å) [icosahedron]", "N": "6 Nb at 2.15 Å [NNb₆ octahedron]"}, "lowest_mixture_of_other_formulas": [{"formula": "Nb2N", "space_group": "P-31m", "share_of_atoms": 0.429, "formation_energy_eV_per_atom": -1.052, "structure_is_from": "the Materials Project"}, {"formula": "NbCo", "space_group": "Pm-3m", "share_of_atoms": 0.286, "formation_energy_eV_per_atom": -0.127, "structure_is_from": "the Materials Project"}, {"formula": "Co", "share_of_atoms": 0.286}], "energy_above_that_mixture_meV_per_atom": 19}, "notes_on_the_results": {"notes": ["The relaxed crystal is itself among the listed phases, one built by analogy with a form of Nb₃Fe₃N."]}, "run_times": {"relaxation_and_ground_state": ["The learned potential PET-OMat, first guess at the structure, which DFT may not use (28 atoms): 9 s on 4 vCPUs (AMD EPYC).", "r²SCAN single point, 2 runs (28 atoms): 23 s (5×5×5 k-mesh, light settings) and 36 s (3×3×3 k-mesh, spin-polarised) on 4 vCPUs (Intel Xeon).", "r²SCAN single point, 14 runs (spin-polarised): from 10 s (28 atoms, 128 k-points, light settings) to 1.8 min (56 atoms, 64 k-points, light settings) on 16 vCPUs (Intel Xeon), summing to 11 min.", "r²SCAN relaxation, 3 runs (28 atoms, 5×5×5 k-mesh, spin-polarised): from 24 s (6 steps) to 87 s (5 steps) on 16 vCPUs, summing to 2.3 min.", "r²SCAN single point with band energies (28 atoms, 7×7×7 k-mesh, bands at 47 k-points, spin-polarised): 69 s on 16 vCPUs (Intel Xeon).", "Together these used 4.0 vCPU-hours."]}}